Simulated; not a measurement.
{"property": "binding of a point defect to a dislocation", "host": "ZnSe", "host_structure": "zinc-blende", "dislocation": "30° Shockley partial", "burgers_vector": "1/6⟨112⟩, 2.31 Å long", "line": "⟨110⟩", "glide_plane": "{111}", "core": "Se core", "form": "a bonding that the learned potential proposed", "defect": "Cl in place of Se", "series": ["Substitutes for Se, and its vacancy, at the 30° Shockley partial (Se core) in ZnSe, by defect", "Cl in place of Se at the dislocations of ZnSe, by dislocation"], "definition": "The defect's energy in the perfect crystal less that at its best place found at the core, each over the same cell without it, so that a positive value means attraction. The defect is defined by the atoms added and removed, and may take any shape. The main value has the Fermi level at the middle of each method's own gap, and on each side the charge that HSE06 makes stable there, among those found. The cores' own bands keep their filling.", "cell": "A periodic cell of 576 atoms, 16.0 Å long along the line, has two straight dislocations of opposite sign, joined by a ribbon of intrinsic stacking fault. Each lies 19 Å from the nearest other, and the cell was strained to cancel its mean stress, except along the line. The two cores are chemically unlike, and can carry opposite charges, which shifts each one's electrostatic potential. One dislocation takes the defect.", "method": "Plane-wave PAW DFT in our DFT code, at 0 K, with no vibrations or spin–orbit coupling. Every run has a cutoff of 330 eV (the middle of its fade, and below the program's default for many elements), with our DFT code's larger frozen core for Se, and Gaussian smearing of 0.01 eV. r²SCAN relaxed the structures, at its own lattice. The values in HSE06 and a dielectric-dependent r²SCAN hybrid (15.6% exact exchange, which is 1/ε∞ in r²SCAN) are single points on those. Each supercell's energy follows our DFT code's search for lower electronic states, magnetic ones included. The reference is a perfect supercell of 576 atoms with the same length along the line. Forces are under 0.02 eV/Å, at the k-point (¼, ¼, ¼). Charged cells have Kumagai and Oba's correction, with r²SCAN's static permittivity (a mean of 9.5), and the two cells are aligned by the potential at the atoms farthest from the cores. A charge counts only where our own test finds its carriers bound to the defect, and not spread through the cell or along a core. A carrier that only a hybrid's own relaxation would trap is missed.", "search": "At the core the learned potential PET-MAD made 68 relaxations, from unlike sites and from random leaps. At each charge of the main search another learned potential relaxed 48 starts. DFT relaxed 16 structures: the lowest of those and some sites picked for their strain or bonding, and at other charges its own lowest and some with a bond opened. The perfect crystal was searched likewise, with 3 in DFT.", "known_errors": "This kind of calculation missed its small check against measurements. In Si, r²SCAN binds neutral O 44% and neutral B 90% more strongly than measured, and neutral Au 53% more weakly, though measurements average over sites. A weaker check of sites, mostly against images of nitride alloys, passed with 9 of 10: in eight cases in GaN, AlN and diamond (four from one experiment) r²SCAN puts the solute on the observed side of the core, as its size alone would, and in GaN it picks the dislocation that gathers more Al, but not the one that gathers more Mg. Binding energies in other hosts, and the charge levels, are unchecked. In 15 repeats, a cell with 1.8 times the atoms changed r²SCAN's binding by 0.025 eV (3%) on average, and by up to 0.08 eV (20%) for a charged dopant in GaAs. In 5, a longer line changed it by 0.016 eV (1%) on average. In 29 random cases, two searches from different seeds, one twice as wide and neither with exchanges of atoms, gave main values within 0.05 eV in 25. For a vacancy and an interstitial in SiC they differed by 0.6 and 0.7 eV (19 and 66%). In 6 cases the energy at some charge differed by over 0.1 eV, so the other charges and the levels are less sure. On 67 bindings in 14 semiconductors, r²SCAN in VASP differed by 0.024 eV (2%) on average, and at most by 0.18 eV (43%), for Cu in InP. That leaves out five in which VASP ended in another spin state, and those in which it gave no value. In 58 tests of r²SCAN, PBEsol and RPBE on small cells, these settings gave forces within 0.5% of those at 600 eV with the default cores.", "doubts": ["A charged defect's binding here includes the electrostatic potential of a charged line, which depends on the distance to the other core, and in a real crystal on its screening."], "charge": {"at_the_core": 1, "in_the_perfect_crystal": 1}, "binding_energy_eV": {"r²SCAN": 1.32, "HSE06": 1.36, "dielectric-dependent r²SCAN hybrid": 1.39}, "agreement": "All find attraction. They span 0.07 eV, or 5% of their mean size.", "by_charge": {"+3": {"r²SCAN at the core": "3 Zn at 2.44–2.46 Å, 0.0 μB, but not stable while the clean core is neutral, so the core itself may hold these carriers", "r²SCAN in the perfect crystal": "not calculated"}, "+2": {"r²SCAN at the core": "3 Zn at 2.43–2.46 Å, 1.0 μB, but not stable while the clean core is neutral, so the core itself may hold these carriers", "r²SCAN in the perfect crystal": "not calculated"}, "+1": {"r²SCAN at the core": "3 Zn at 2.41–2.57 Å, 0.0 μB", "r²SCAN in the perfect crystal": "4 Zn at 2.63–2.64 Å, 0.0 μB", "binding_eV": {"r²SCAN": 1.32, "HSE06": 1.36}}, "0": {"r²SCAN at the core": "leaves electrons in a band", "r²SCAN in the perfect crystal": "leaves electrons in a band"}, "−1": {"r²SCAN at the core": "not calculated", "r²SCAN in the perfect crystal": "leaves electrons in a band"}}, "charge_levels": {"about": "Transitions between the charges that count, in eV above the perfect crystal's valence edge, so with no shallow, hydrogen-like ones. HSE06 has only the charges that r²SCAN makes stable, or nearly so, in or near its gap, at the core or in the crystal. The core's are given only within the window in which the clean core stays neutral, as judged by the clean array's bands and by opening or forming a bond to trap two carriers, with like trials of one. Here it's narrowed by a deeper trap, which separate runs found by relaxing a guest's charged form without the guest.", "r²SCAN": {"crystal's_gap": 1.88, "in_the_perfect_crystal": "none found", "window": [0.73, 1.77], "at_the_core": "none found", "binding_eV_with_the_Fermi_level_at_the_window's_ends": [1.32, 1.32]}, "HSE06": {"crystal's_gap": 2.42, "in_the_perfect_crystal": "none found", "window": [1.09, 2.31], "at_the_core": "none found", "binding_eV_with_the_Fermi_level_at_the_window's_ends": [1.36, 1.36]}}, "by_place": {"about": "r²SCAN's binding at each unlike place that it relaxed, with the charge +1 there and in the perfect crystal.", "columns": ["x from the core's middle (Å)", "y", "the clean site's volume (% over the crystal's)", "nearest atoms", "binding (eV)"], "rows": [[1.5, -0.5, -0.2, "3 Zn at 2.41–2.57 Å", 1.32], [-1.9, -0.5, -0.4, "3 Zn at 2.42–2.56 Å", 1.31], [-2.0, -0.5, 7.0, "3 Zn at 2.42–2.52 Å", 1.3], [-2.0, -0.5, 7.0, "3 Zn at 2.43–2.46 Å", 1.16], [1.6, -0.5, 8.7, "3 Zn at 2.43–2.46 Å", 1.13], [-0.7, -3.7, -2.4, "3 Zn at 2.45–2.57 Å", 0.5], [-8.8, -10.2, 0.0, "4 Zn at 2.62–2.66 Å", 0.01, "between the dislocations"]]}, "structures_in_r²SCAN": {"about": "Of the main states. Atoms are given in Å from the guest, with z along the line, and at the core y normal to {111}. The crystal's nearest neighbours are 2.45 Å apart. A Löwdin charge depends on its basis, and suits only a comparison of the two places.", "clean_core": {"period_ang": 8.01, "in_8.01_ang_of_line": {"rings_of_3_4_5_or_7_atoms": {"4": 1}, "atoms_without_their_four_usual_neighbours": {"Se bonded to 3 Zn": 2}}, "shortest_and_longest_bonds_ang": {"Zn–Se": [2.36, 2.58]}, "least_and_greatest_bond_angle_deg": [85, 134]}, "at_the_core": {"ang_from_the_core's_middle": 1.6, "side": "the extra half-plane's (compressed)", "clean_site's_Voronoi_volume_percent_over_the_crystal's": -0.2, "clean_site's_neighbours": {"Zn": 4}, "electron's_potential_energy_at_the_clean_site_over_the_far_atoms'_eV": 0.74, "nearest_atoms": "3 Zn at 2.41–2.57 Å", "ang_off_its_site": 0.34, "host_atoms_that_moved_over_0.3_bonds": 1, "Lowdin_charge_e": -0.64, "moment_added_to_the_cell_muB": 0.0, "charge_correction_eV": 0.08, "atoms": ["Cl 0.00 0.00 0.00", "Zn 0.02 -2.40 0.20", "Zn 2.18 1.00 -0.23", "Zn -2.25 0.97 0.78", "Se -3.26 0.20 -1.34", "Se -0.13 0.11 3.68", "Se 3.30 0.19 1.79", "Se 1.15 -3.09 -1.85", "Se -2.29 -3.09 0.45", "Se 1.81 3.39 -0.60", "Se -1.74 3.38 1.10", "Zn -2.01 1.03 -3.27", "Se 3.29 0.18 -2.22", "Se 1.17 -3.12 2.19", "Se -0.08 0.09 -4.30", "Se -3.33 0.18 2.73", "Zn -3.39 -2.24 -1.54"]}, "in_the_perfect_crystal": {"nearest_atoms": "4 Zn at 2.63–2.64 Å", "ang_off_its_site": 0.0, "host_atoms_that_moved_over_0.3_bonds": 0, "Lowdin_charge_e": -0.65, "moment_added_to_the_cell_muB": 0.0, "charge_correction_eV": 0.08, "atoms": ["Cl 0.00 0.00 0.00", "Zn -1.24 0.87 2.15", "Zn -1.24 0.87 -2.15", "Zn 2.48 0.87 0.00", "Zn 0.00 -2.64 0.00", "Se -1.15 3.28 -1.99", "Se -1.15 3.28 1.99", "Se 2.30 3.28 0.00", "Se -3.47 -0.02 1.99", "Se -3.47 -0.02 -1.99", "Se 3.46 -0.01 2.01", "Se 3.46 -0.01 -2.02", "Se 0.02 -0.01 4.01", "Se 0.02 -0.01 -4.01", "Se 1.16 -3.26 -2.02", "Se 1.16 -3.26 2.02", "Se -2.33 -3.26 0.00"]}}, "run_times": ["r²SCAN relaxation of the host alone in the dipole's cell, with a search for lower electronic states, in our DFT code (576 atoms): 45 s on one H100.", "a search of a defect's sites and shapes, with the learned potential PET-MAD, 2 runs (576 atoms): 198 to 244 s each on 16 vCPUs (AMD EPYC).", "r²SCAN relaxation of the defect in the dipole's cell, with a search for lower electronic states, in our DFT code, 16 runs (576 atoms): 43 to 276 s each on one H100.", "relaxations with a learned potential, and not DFT, 8 runs (576 atoms): 4 to 16 s each on one shared H100.", "r²SCAN relaxation of the host after the guest has left, in the dipole's cell, with a search for lower electronic states, in our DFT code, 6 runs (576 atoms): 44 to 68 s each on one H100.", "HSE06 single point of the defect in the dipole's cell, with a search for lower electronic states, in our DFT code, 3 runs (576 atoms): 97 to 109 s each on one H100.", "HSE06 single point of the host alone in the dipole's cell, with a search for lower electronic states, in our DFT code (576 atoms): 102 s on one H100.", "r²SCAN relaxation of carriers that the clean core traps, in the dipole's cell, with a search for lower electronic states, in our DFT code, 7 runs (576 atoms): 47 to 299 s each on one H100.", "HSE06 single point of carriers that the clean core traps, in the dipole's cell, with a search for lower electronic states, in our DFT code, 3 runs (576 atoms): 99 to 110 s each on one H100.", "dielectric-dependent r²SCAN hybrid single point of the defect in the dipole's cell, with a search for lower electronic states, in our DFT code (576 atoms): 134 s on one H100.", "dielectric-dependent r²SCAN hybrid single point of the host alone in the dipole's cell, with a search for lower electronic states, in our DFT code (576 atoms): 134 s on one H100.", "r²SCAN relaxation of the host alone in the perfect supercell, with a search for lower electronic states, in our DFT code (576 atoms): 46 s on one H100.", "r²SCAN relaxation of the defect in the perfect supercell, with a search for lower electronic states, in our DFT code, 3 runs (576 atoms): 44 to 52 s each on one H100.", "HSE06 single point of the defect in the perfect supercell, with a search for lower electronic states, in our DFT code (576 atoms): 100 s on one H100.", "HSE06 single point of the host alone in the perfect supercell, with a search for lower electronic states, in our DFT code (576 atoms): 96 s on one H100.", "dielectric-dependent r²SCAN hybrid single point of the defect in the perfect supercell, with a search for lower electronic states, in our DFT code (576 atoms): 134 s on one H100.", "dielectric-dependent r²SCAN hybrid single point of the host alone in the perfect supercell, with a search for lower electronic states, in our DFT code (576 atoms): 143 s on one H100."]}